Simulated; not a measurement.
{"film": "ScSi", "face": "ScSi(010)", "precursor": "Sc(Me-amd)Cp2", "co_reactants": ["SiH3Cl"], "abbreviations": {"HMe-amd": "N,N'-dimethylacetamidine, C4H10N2", "Me-amd": "N,N'-dimethylacetamidinate, C4H9N2", "CpH": "cyclopentadiene, C5H6", "Cp": "cyclopentadienyl, C5H5"}, "about": "A calculated cycle of thermal atomic layer deposition (ALD), in growth on one face of the film itself, so it says nothing of nucleation on another material. Its values are calculated, and use a measurement only where they say so. The precursor and the process may never have been tried, and volatility wasn't calculated. * marks an adsorbed species, (g) a gas and (s) a solid. Formulas show which atoms are joined, and no multiple bonds.", "caveat": "In rev-vdW-DF2's tests of this slab with Cl, CO and an adatom, a finer k-mesh than the energies' moved an energy of adsorption by up to 0.01 eV (0.6%), a wider cell (where the site was the same) by 0.007 eV (0.3%), and more held layers by 0.02 eV (1.1%), where the percentages are of those energies' mean size. Its low work function can bring the program's warning of density in the vacuum, but 7.5 Å more vacuum moved the energies of HN(CH₃)₂, CH₃ and Br by at most 0.001 eV (0.1% of their binding).", "series": ["Thermal ALD on ScSi(010) with SiH3Cl, in which the metal's precursor changes", "Thermal ALD on ScSi(010) from Sc(Me-amd)Cp2, in which the co-reactant changes", "Thermal ALD from Sc(Me-amd)Cp2 and SiH3Cl, in which the film or its face changes"], "conditions": "Sc(Me-amd)Cp2 at 10 Pa for 2 s, then SiH3Cl at 100 Pa for 10 s, each followed by 5 s in vacuum.", "method": {"slab": "The slab was cut from the crystal at rev-vdW-DF2's lattice (a = 3.975, b = 9.870, c = 3.658 Å), and is 7.6 Å thick, with its lowest 50% of atoms held and Sc and Si outermost. In rev-vdW-DF2 it had the lowest surface energy of 26 endings of 9 low-index faces that aren't polar, each in its smallest cell, at chemical potentials midway between those of the film's equilibria with its two neighbouring solids.", "dft": "Plane-wave PAW DFT in our DFT code. Each adsorbed fragment and each step was calculated alone on a slab about 11 to 14 Å wide. Learned potentials proposed poses and paths, and rev-vdW-DF2 gave the structures and the adsorbates' harmonic vibrations. r²SCAN+rVV10, optB88-vdW and RPBE are single points on those. optB88-vdW is close kin to rev-vdW-DF2, so their agreement shows little. RPBE has no dispersion, and can leave a molecule unbound on those structures, which acts as a false barrier to its landing, so its kinetics means little for bulky precursors.", "network": "The steps were listed by rule: the loss of each ligand, the scissions of small fragments, chosen transfers of H and of ligands, and the ways to volatile products. A step outside that list may be faster. A metal complex or silane that any of our cycles doses is taken only in the pose in which it lands, even where a step makes it on the face. Some have a form that is lower by 0.2 to about 2 eV, so such a step can be far too slow. A larger ligand breaks down only by the one or two routes that a rough search with the learned potential PET-MAD found easiest, and takes H in one order. That choice matters: for one Ru precursor, adding other cycles' carbon fragments cut the growth 7 to 600 times, and the precursor's own deposition thousands of times.", "rates": "Harmonic transition-state theory, on the adsorbates' own modes less a saddle's lowest, with those under 50 cm⁻¹ raised to that, and ideal gases with their full entropy. There's no tunnelling, and equivalent paths count once. Diffusion and a molecule's landing in its adsorbed state are assumed to have no barrier. An atom joins or leaves a solid, with no barrier, as a bare adatom. On a flat face a lone one usually lies well above the solid, so the last ligand may leave more easily at a real step or island. A metal atom can also do so with one of the face's O, as at a kink, and in a further run with one halogen. Either can give etching, which may or may not be real. Where DFT's layers of a compound film's own elements, or of Al or Zn, gather into islands, atoms also pass straight between those and the solids, which can speed etching as well as growth, though a step's values are a lone adatom's. Other atoms first have to leave theirs.", "simulation": "Our own mean-field rate equations, with 15 sites a nm² and nothing fitted to measurements, ran from the clean face for up to 100 cycles. Residues can go on building up for thousands, so even a growth that isn't marked as still changing may later fall, or stop. By-products never return, one with a metal, Si or B but no C or H leaves no faster than its vapour pressure in that functional allows (where it isn't also a reactant, and the calculated solids and 100 Pa of O2 can make it up; RPBE's is often many powers of ten above the others', and can give false etching), and the face keeps its structure. In a cycle, residues stay on top and block the face, and a solid that their chemical potentials favour is only noted. The precursor was also run by itself, on the steps that all its cycles on this face share, and once more with its metal's carbides, nitrides, oxides and phosphides free to grow and one atomic layer of the film within reach. Any carbon of its own can also become graphite, with no barrier, in a third such run, and in no other. In those three its own O, and its N except on a nitride, are crowded as its other fragments are. No other solid has a surface of its own, so the model can miss the growth of an oxide that ends a real window. The cycles ended sooner only where they repeated exactly, or were very slow to integrate. Any others are marked as still changing if their deposit varied by over 5% plus 0.005 atoms a nm² in the last 30, unless they swing. A swing's mean can depend on the time steps. The metal and each calculated compound of the film's two elements can grow, with no barrier to nucleation or to mixing, though a bare metal atom reaches a compound only through its pure solid, and one atomic layer of the earlier film can react in each cycle, or in the whole of a reactant's run by itself. Many windows rest on that depth. Si or B that nothing takes up stays adsorbed, so its dose limits itself by assumption. Bare foreign adatoms that are under 1e-20 a site name no solid, unless the face also holds islands of them, or bare carbon chains.", "crowding": "A fragment's binding weakens as in DFT's layers of it, or of one with the same two or more atoms other than H, and steeply beyond the densest, which a small cell can make too sharp for a large ligand. Any other, and NH3, is raised by the layer's spreading pressure times its van der Waals footprint, and if it's volatile by at most its binding. Any attraction in DFT's layers is left out, unless single atoms gather into islands. A gas with a calculated vapour pressure counts as volatile above 1e-4 Pa, a sharp switch that can itself start or stop the growth. Only this cycle's own layers lend their curves, so another cycle on this face may crowd the same fragment differently. A molecule that may lie on top of the layer takes almost no room, so one that evaporates slowly can pile up past a layer. A metal complex's saddle is raised as its reactants are, and any other by the mean of its two sides. There are no hydrogen bonds between unlike species, so NH3 and H2O are hindered too much. In 5678 of our rev-vdW-DF2 calculations of a fragment or a saddle in a layer of another, made after this rule was chosen, the mean rise was 0.52 eV, and 0.80 eV by this rule, whose mean error was 0.50 eV (77% of the rises' mean size). 40% of those layers were of O, CO, Cl or F, and 75% on pure metals. A full layer can jam, since a step's products need their whole size in it, which can give a false lack of growth. Growth can be very sensitive to those sizes: making one residue 7% smaller cut one cycle's a hundredfold, and giving fragments that differ only in H their own sizes, in place of one, moved some onsets by over 200 K, in several functionals alike. The model also assumes that H crowds only H, that bare metal atoms crowd only each other, that a co-reactant's own O, N, halogen, Si, B, Al or Zn species crowd only each other (but for O beside a halide or oxide precursor), and that all the rest crowd each other. In DFT's layers those groups do crowd each other. The assumption stands in for a real layer's defects and for reactions on top of it, so the groups' amounts can add up to more than a real face holds. One further run has a single group. Where a layer was calculated in two cells, and its lone fragment binds more strongly in the wider one than in the narrower, that gain is left out, as is any smaller repulsion."}, "checks_against_measurements": ["This model missed our pass mark against published processes (70% of each outcome right, and temperatures within 50 K, better than guessing their median and 75% in order). So did an earlier version, whose cases guided its changes. It ran at its own doses, on flat faces, and is fitted to no case, but wasn't built blind to any. Growth counted, self-limited or not, at any temperature that the paper tried, unless one foreign solid stayed favoured. The figures are rev-vdW-DF2's. Its new cases are too few for a pass. Of 6 processes that grew the metal, it grew it in 3, but all of those are just old cases with one more dose. In 6 that grew an oxide or a nitride, it grew no metal, but nothing else either. For 7 precursors, its temperatures of decomposition were a mean 219 K from the published ones (42% of the absolute temperature; +162 K with its sign), or 120 K (23%; +40 K) if their carbon can become graphite, against 85 K for guessing their median. Many of the published ones are only upper bounds, and one is disputed. On the old cases, which are no test of the changes, it grew the metal in 19 of the 24 that did (RPBE in 4, and rev-vdW-DF2 in 2 if every adsorbate crowds every other), and wrongly in 3 of the 11 that didn't. It was off by 78 K (16%; +58 K) in 18 lowest reported temperatures of growth, against 47 K for guessing, and by 267 K (50%; +255 K) in 8 of decomposition, or 126 K (24%; +37 K) with graphite, against 86 K. Temperatures outside 50 to 650 °C count as those ends, and without graphite 9 of the 15 precursors didn't decompose below 650 °C. Most of the processes that grew the metal burn the ligands of Ru, Rh or Ir, and none confirms the model's growth from a chloride, or of a silicide or an aluminide.", "The model also missed our pass mark on published processes for Co, Cu, Ni, Pt, W and four nitrides, with no silicide or aluminide among them. They were listed beforehand, but the model was then changed after runs on closely related cycles, and a few weren't calculated. In rev-vdW-DF2 it grew the metal in 13 of 15 that did (7 if every adsorbate crowds every other, and 4 in RPBE), though two of those were only a Cu precursor's own decomposition. The count stayed at 13 until more of nitrogen's steps were added, which made it 14, but that came after these results had been seen, so the gain is no test. It grew the metal in just 2 of 12 more that had been set aside as poorer tests. It grew a conducting nitride in 2 of 10 that did, and only from 450 °C. Of 28 that gave an oxide, another nitride or nothing, it wrongly grew the conductor in 11 (4 with that crowding), and nothing in 14. With O₂ or O₃ as the only co-reactant, all 12 processes of Co, Cu, Ni and W really gave oxides, but it gave the metal in 7. It was off by a mean 122 K (23% of the absolute temperature; +89 K with its sign) in 11 lowest reported temperatures of growth, most of all on the nitrides, against 79 K for guessing their median. In 11 temperatures of decomposition, many only bounds and none on Cu or Ni, it was off by 264 K (51%; +264 K), or 135 K (26%; +84 K) with graphite, against 66 K. Those figures count as 650 °C the 2 that didn't grow below that, and the 7 that didn't decompose (1 with graphite).", "Against the tabulated enthalpies of 26 whole reactions of 12 precursors (halides, carbonyls and RuO₄), for each molecule of precursor, the mean absolute error was 1.57 eV (47% of the mean size) in rev-vdW-DF2, 1.59 (47%) in r²SCAN+rVV10, 1.94 (57%) in optB88-vdW and 1.76 (52%) in RPBE. Every one was too far uphill in every method, so the methods' spread doesn't show this error. VASP repeated three of them in all but RPBE, and was a further 0.05 to 0.36 eV uphill (2% to 13% of the error). In rev-vdW-DF2, 93 differences between them of over 0.3 eV (5.1 on average) were 15% off, and 95% had the right sign. So rev-vdW-DF2 missed our pass mark (0.5 eV and 15%). For 3 that burn two precursors' ligands, the mean absolute error was 5.53 eV (8.9% of the mean size) in rev-vdW-DF2, 4.46 (7.1%) in r²SCAN+rVV10, 5.67 (9.1%) in optB88-vdW and 4.88 (7.8%) in RPBE. So rev-vdW-DF2 missed our pass mark (the same).", "Against 15 barriers of small molecules on Ru, Rh, Ir and NiAl, derived from measurements (three are those of functionals that match molecular beams, one of them RPBE), the mean absolute error was 0.41 eV (46% of the mean size) in rev-vdW-DF2, 0.50 (55%) in r²SCAN+rVV10, 0.35 (39%) in optB88-vdW and 0.16 (18%) in RPBE. On average rev-vdW-DF2 put the 7 from the gas 0.56 eV (77%) too low, the 5 splittings on the surface 0.29 eV (31%) too low and the 3 recombinations 0.28 eV (22%) too high. In rev-vdW-DF2, 29 differences between them of over 0.2 eV (0.87 on average) were 58% off, and 86% had the right sign. So rev-vdW-DF2 missed our pass mark (0.2 eV and 25%, with differences under 50% off and 85% right in sign). RPBE met it. Trends between faces are barely tested. No measured case had a halogen, a precursor or a large ligand, or was on Mo or a silicide.", "Against 9 binding energies of H, O and small molecules on Ru, Rh and Ir, derived from measurements, the mean absolute error was 0.33 eV (29% of the mean size) in rev-vdW-DF2, 0.49 (43%) in r²SCAN+rVV10, 0.33 (29%) in optB88-vdW and 0.29 (25%) in RPBE. In rev-vdW-DF2, all of them were too strong. RPBE's error is mostly that of NH₃ and two alkanes, which it binds too weakly or not at all. In rev-vdW-DF2, 7 differences between them of over 0.2 eV (0.61 on average) were 25% off, and 100% had the right sign. So rev-vdW-DF2 missed our pass mark (0.2 eV and 25%, with differences under 50% off and 85% right in sign). Trends between faces are barely tested. No measured case had a halogen, a precursor or a large ligand, or was on Mo or a compound."], "this_network": {"fragments": 108, "steps": {"with a saddle": 138, "with no saddle on their lowest proposed path": 10, "with an estimated top": 9, "dropped, since a fragment of theirs falls apart by itself": 5, "left out for want of a value": 3}, "layers": 19, "left_out": ["Sc(Me-amd)Cp2* + H* → ScCp2* + HMe-amd*", "SiCl* + H* → HCl* + Si*", "SiHCl* → SiCl* + H*"]}, "how_steps_are_given": "Each functional's list is the reaction energy and the barrier (electronic, in eV), and log10 of the rate constant per second at 200, 300 and 400 °C. All are for the bare face, and count from reactants that lie apart, so crowding changes them. A rate is the constant times each reactant's coverage, and a landing's is for one site at its dose's pressure. The bonds and the prefactor are rev-vdW-DF2's, and the prefactor goes with the electronic barrier at 300 °C. The lists of fastest steps rank only scissions, chosen transfers and desorption, and not additions or most other reverse steps, which may be faster.", "cycle": {"simulation": "rev-vdW-DF2's at 400 °C", "outcome": "no growth of ScSi, with solid SiC favoured", "route": "A closed route for one unit of film, which doesn't run at any useful rate. It's pieced together from the commonest steps in any of that simulation's cycles, with a preference for taking up a co-reactant and for ordinary by-products.", "net": {"reaction": "Sc(Me-amd)Cp2(g) + SiH3Cl(g) → ScSi(s) + 5/2 CpH(g) + 3/2 HCN(g) + 9/4 H2(g) + 1/4 N2(g) + HCl(g)", "agreement": "The functionals agree on the sign at 300 °C, where they differ by up to 1.88 eV, or 117% of its mean size.", "by_other_methods": {"about": "Enthalpy at 298 K, partly from measurement. The gases and the solid's free atoms are in each method, in Gaussians, with rev-vdW-DF2's vibrations. The atoms condense by their elements' measured enthalpies of sublimation (CRC Handbook, 2000), and a compound forms from its elements in rev-vdW-DF2. It has no spin–orbit coupling, whose lowering of a heavy atom would put deposition further downhill. No rate or simulation uses it. Against the tabulated enthalpies of 12 reductions of gaseous halides and oxides by H₂, the mean absolute error was 0.46 eV (20% of the mean size) in ωB97M-V, 0.55 (23%) in ωB97M(2) and 0.35 (15%) in CCSD(T). So ωB97M-V missed our pass mark (0.5 eV and 15%). On the 26 reactions by which the slabs' methods were checked, the mean absolute error was 0.72 eV (21% of the mean size) in ωB97M-V, 0.85 (25%) in ωB97M(2) and 0.32 (9.4%) in CCSD(T). On the 3 that burn ligands, the mean absolute error was 1.68 eV (2.7% of the mean size) in ωB97M-V, 1.68 (2.7%) in ωB97M(2) and 0.32 (2.1%) in CCSD(T) (on the 1 that gave a value). No scored case had Rh or Ir.", "enthalpy_at_25_°C_eV": {"CCSD(T)": 5.9, "ωB97M-V": 5.94, "ωB97M(2)": 5.92}}}, "doses": [{"dose": "Sc(Me-amd)Cp2", "sum": "5/4 Sc(Me-amd)Cp2(g) + Si* → ScSi(s) + 1/4 Sc(CH3NC(CH3)NCH2)* + 5/2 CpH(g) + 1/2 cyclo[CCCCHCH]* + 3/2 HCN(g) + 17/8 H2(g) + 1/2 N*", "steps": [{"step": "Sc(Me-amd)Cp2(g) → Sc(Me-amd)Cp2*", "times": "5/4", "rev-vdW-DF2": [-2.62, 0.0, 3.7, 3.7, 3.6], "r²SCAN+rVV10": [-2.67, 0.0, 3.7, 3.7, 3.6], "optB88-vdW": [-2.8, 0.0, 3.7, 3.7, 3.6], "RPBE": [0.06, 0.06, -6.1, -5.9, -5.7]}, {"step": "Sc(Me-amd)Cp2* → Sc(Me-amd)(Cp)* + (Cp)*", "times": "5/4", "rev-vdW-DF2": [-0.71, 0.1, 12.4, 12.6, 12.7], "r²SCAN+rVV10": [-0.68, 0.09, 12.5, 12.6, 12.7], "optB88-vdW": [-0.67, 0.07, 12.7, 12.8, 12.9], "RPBE": [-1.14, 0.0, 13.0, 13.1, 13.1], "bonds_at_the_saddle": "Sc–C 3.10 Å", "log10_prefactor": 13.4}, {"step": "Sc(Me-amd)(Cp)* → Sc(Me-amd)* + (Cp)*", "times": "5/4", "rev-vdW-DF2": [1.22, 1.71, -4.7, -1.6, 0.6], "r²SCAN+rVV10": [1.19, 1.7, -4.5, -1.5, 0.7], "optB88-vdW": [1.2, 1.64, -3.9, -0.9, 1.2], "RPBE": [1.04, 1.59, -3.4, -0.5, 1.5], "bonds_at_the_saddle": "Sc–C 3.18 Å", "log10_prefactor": 13.5}, {"step": "Sc(Me-amd)* → Sc(CH3NC(CH3)NCH2)* + H*", "times": "5/4", "rev-vdW-DF2": [0.11, 1.01, 3.6, 5.2, 6.3], "r²SCAN+rVV10": [0.11, 1.07, 2.9, 4.6, 5.8], "optB88-vdW": [0.07, 1.01, 3.6, 5.2, 6.3], "RPBE": [0.16, 1.1, 2.6, 4.4, 5.6], "bonds_at_the_saddle": "C–H 1.71 Å", "log10_prefactor": 14.1}, {"step": "Sc(CH3NC(CH3)NCH2)* → Sc* + CH3NC(CH3)NCH2*", "rev-vdW-DF2": [1.33, 1.63, -4.8, -1.7, 0.4], "r²SCAN+rVV10": [1.5, 1.83, -6.8, -3.5, -1.1], "optB88-vdW": [1.31, 1.59, -4.3, -1.4, 0.7], "RPBE": [1.13, 1.56, -4.0, -1.1, 0.9], "bonds_at_the_saddle": "Sc–N 4.23 Å", "log10_prefactor": 12.6}, {"step": "CH3NC(CH3)NCH2* → CH3NC(CH3)N* + CH2*", "rev-vdW-DF2": [-0.04, 1.3, 0.6, 2.9, 4.5], "r²SCAN+rVV10": [-0.09, 1.41, -0.6, 1.9, 3.7], "optB88-vdW": [-0.08, 1.22, 1.4, 3.6, 5.1], "RPBE": [-0.13, 0.7, 3.0, 4.7], "bonds_at_the_saddle": "C–N 2.28 Å", "log10_prefactor": 14.3}, {"step": "CH3NC(CH3)N* → CH3CNCH3* + N*", "rev-vdW-DF2": [0.52, 1.04, 1.6, 3.4, 4.7], "r²SCAN+rVV10": [0.6, 1.09, 1.1, 3.0, 4.3], "optB88-vdW": [0.5, 1.04, 1.5, 3.3, 4.6], "RPBE": [0.79, 1.46, -2.9, -0.3, 1.5], "bonds_at_the_saddle": "C–N 1.95 Å", "log10_prefactor": 12.5}, {"step": "CH3CNCH3* → CH3NCCH2* + H*", "rev-vdW-DF2": [-0.31, 0.74, 5.6, 6.7, 7.4], "r²SCAN+rVV10": [-0.33, 0.8, 5.0, 6.1, 7.0], "optB88-vdW": [-0.32, 0.76, 5.4, 6.5, 7.3], "RPBE": [0.05, 1.14, 1.3, 3.1, 4.4], "bonds_at_the_saddle": "C–H 1.71 Å", "log10_prefactor": 13.1}, {"step": "CH3NCCH2* → CH3NCCH* + H*", "rev-vdW-DF2": [-0.14, 0.87, 5.5, 6.9, 7.8], "r²SCAN+rVV10": [-0.17, 0.9, 5.1, 6.6, 7.6], "optB88-vdW": [-0.21, 0.82, 6.0, 7.3, 8.2], "RPBE": [-0.19, 0.87, 5.4, 6.8, 7.8], "bonds_at_the_saddle": "C–H 1.86 Å", "log10_prefactor": 14.5}, {"step": "CH3NCCH* → CH3N* + CHC*", "rev-vdW-DF2": [0.88, 1.4, -0.9, 1.6, 3.3], "r²SCAN+rVV10": [0.93, 1.47, -1.7, 0.9, 2.8], "optB88-vdW": [0.81, 1.34, -0.3, 2.1, 3.7], "RPBE": [0.96, 1.49, -1.9, 0.7, 2.6], "bonds_at_the_saddle": "C–N 2.18 Å", "log10_prefactor": 13.8}, {"step": "CH3N* → CH2N* + H*", "rev-vdW-DF2": [-0.01, 0.71, 7.3, 8.3, 9.0], "r²SCAN+rVV10": [-0.01, 0.77, 6.7, 7.8, 8.6], "optB88-vdW": [-0.07, 0.71, 7.2, 8.3, 9.0], "RPBE": [-0.14, 0.65, 7.9, 8.8, 9.5], "bonds_at_the_saddle": "C–H 1.69 Å", "log10_prefactor": 14.5}, {"step": "CH2N* → HCN* + H*", "rev-vdW-DF2": [0.19, 0.78, 5.9, 7.1, 7.9], "r²SCAN+rVV10": [0.18, 0.86, 5.0, 6.4, 7.3], "optB88-vdW": [0.11, 0.78, 5.9, 7.1, 7.9], "RPBE": [0.17, 0.87, 4.9, 6.3, 7.2], "bonds_at_the_saddle": "C–H 1.60 Å", "log10_prefactor": 13.9}, {"step": "CHC* → C2* + H*", "rev-vdW-DF2": [-0.18, 0.83, 5.2, 6.5, 7.5], "r²SCAN+rVV10": [-0.22, 0.86, 4.8, 6.2, 7.2], "optB88-vdW": [-0.19, 0.89, 4.5, 6.0, 7.0], "RPBE": [-0.1, 0.98, 3.6, 5.2, 6.3], "bonds_at_the_saddle": "C–H 1.62 Å", "log10_prefactor": 13.8}, {"step": "CH2* → CH* + H*", "rev-vdW-DF2": [-0.17, 0.93, 4.3, 5.8, 6.9], "r²SCAN+rVV10": [-0.21, 1.01, 3.5, 5.1, 6.3], "optB88-vdW": [-0.22, 0.93, 4.3, 5.8, 6.9], "RPBE": [-0.18, 1.0, 3.5, 5.2, 6.3], "bonds_at_the_saddle": "C–H 1.65 Å", "log10_prefactor": 14.0}, {"step": "C2* + CH* → CHCC*", "times": "1/2", "rev-vdW-DF2": [-0.28, 1.09, 1.1, 3.1, 4.6], "r²SCAN+rVV10": [-0.22, 1.19, 0.0, 2.2, 3.8], "optB88-vdW": [-0.27, 1.14, 0.6, 2.7, 4.2], "RPBE": [-0.32, 1.17, 0.3, 2.4, 4.0], "bonds_at_the_saddle": "C–C 2.10 Å", "log10_prefactor": 12.7}, {"step": "CH* → C* + H*", "times": "1/2", "rev-vdW-DF2": [0.51, 1.23, 0.9, 3.0, 4.5], "r²SCAN+rVV10": [0.59, 1.33, -0.1, 2.2, 3.8], "optB88-vdW": [0.5, 1.21, 1.2, 3.2, 4.7], "RPBE": [0.7, 0.3, 2.5, 4.1], "bonds_at_the_saddle": "C–H 1.84 Å", "log10_prefactor": 13.8}, {"step": "(Cp)* + H* → CpH*", "times": "5/2", "rev-vdW-DF2": [0.98, 1.2, 0.1, 2.3, 3.9], "r²SCAN+rVV10": [1.05, 1.3, -1.0, 1.4, 3.1], "optB88-vdW": [1.03, 1.28, -0.8, 1.6, 3.3], "RPBE": [1.17, 1.3, -1.0, 1.5, 3.2], "bonds_at_the_saddle": "C–H 1.38 Å", "log10_prefactor": 12.9}, {"step": "CpH* → CpH(g)", "times": "5/2", "rev-vdW-DF2": [1.43, 1.43, 1.7, 4.3, 6.1], "r²SCAN+rVV10": [1.5, 1.5, 0.9, 3.7, 5.6], "optB88-vdW": [1.49, 1.49, 1.0, 3.8, 5.7], "RPBE": [0.31, 0.31, 13.0, 13.1, 13.1], "log10_prefactor": 16.9}, {"step": "CHCC* + H* → CHCHC*", "times": "1/2", "rev-vdW-DF2": [-0.42, 1.19, 0.1, 2.3, 3.8], "r²SCAN+rVV10": [-0.43, -1.0, 1.4, 3.1], "optB88-vdW": [-0.4, 1.25, -0.5, 1.8, 3.4], "RPBE": [-0.47, 1.26, -0.6, 1.7, 3.3], "bonds_at_the_saddle": "C–H 1.62 Å", "log10_prefactor": 12.8}, {"step": "CHCHC* + C2* → CCHCHCC*", "times": "1/2", "rev-vdW-DF2": [0.15, 1.11, 0.4, 2.5, 4.0], "r²SCAN+rVV10": [0.25, 1.2, -0.5, 1.7, 3.3], "optB88-vdW": [0.23, 1.18, -0.3, 1.9, 3.5], "RPBE": [0.22, 1.22, -0.7, 1.6, 3.2], "bonds_at_the_saddle": "C–C 1.92 Å", "log10_prefactor": 12.3}, {"step": "CCHCHCC* → cyclo[CCCCHCH]*", "times": "1/2", "rev-vdW-DF2": [-0.82, 0.22, 10.2, 10.7, 11.0], "r²SCAN+rVV10": [-0.88, 0.27, 9.8, 10.3, 10.7], "optB88-vdW": [-0.79, 0.23, 10.2, 10.6, 11.0], "RPBE": [-0.9, 0.24, 10.1, 10.6, 10.9], "bonds_at_the_saddle": "C–C 2.30 Å", "log10_prefactor": 12.6}, {"step": "C* + N* → CN*", "times": "1/2", "rev-vdW-DF2": [-0.91, 1.04, 2.2, 4.1, 5.5], "r²SCAN+rVV10": [-1.04, 1.02, 2.4, 4.3, 5.6], "optB88-vdW": [-0.96, 1.01, 2.5, 4.4, 5.7], "RPBE": [-1.39, 0.86, 4.1, 5.7, 6.8], "bonds_at_the_saddle": "C–N 2.06 Å", "log10_prefactor": 13.2}, {"step": "CN* + H* → HCN*", "times": "1/2", "rev-vdW-DF2": [0.59, 1.15, 0.8, 2.9, 4.3], "r²SCAN+rVV10": [0.69, 1.25, -0.4, 1.9, 3.5], "optB88-vdW": [0.64, 1.23, -0.2, 2.1, 3.7], "RPBE": [0.65, 1.23, -0.1, 2.1, 3.7], "bonds_at_the_saddle": "C–H 1.42 Å", "log10_prefactor": 13.0}, {"step": "HCN* → HCN(g)", "times": "3/2", "rev-vdW-DF2": [1.78, 1.78, -2.2, 1.1, 3.3], "r²SCAN+rVV10": [1.89, 1.89, -3.3, 0.1, 2.5], "optB88-vdW": [1.86, 1.86, -3.0, 0.3, 2.7], "RPBE": [1.28, 1.28, 3.1, 5.4, 7.0], "log10_prefactor": 16.7}, {"step": "2 H* → H2*", "times": "17/8", "rev-vdW-DF2": [0.55, 1.13, 2.1, 4.2, 5.7], "r²SCAN+rVV10": [0.62, 1.21, 1.3, 3.5, 5.1], "optB88-vdW": [0.6, 1.19, 1.5, 3.7, 5.2], "RPBE": [0.55, 1.19, 1.5, 3.7, 5.2], "bonds_at_the_saddle": "H–H 1.36 Å", "log10_prefactor": 14.1}, {"step": "H2* → H2(g)", "times": "17/8", "rev-vdW-DF2": [0.22, 0.22, 11.9, 12.1, 12.3], "r²SCAN+rVV10": [0.24, 0.24, 11.7, 11.9, 12.1], "optB88-vdW": [0.22, 0.22, 11.8, 12.1, 12.2], "RPBE": [0.05, 0.05, 13.0, 13.1, 13.1], "log10_prefactor": 14.0}, {"step": "Sc* → Sc(s)"}, {"step": "Sc(s) + Si* → ScSi(s)"}]}, {"dose": "SiH3Cl", "sum": "1/4 Sc(CH3NC(CH3)NCH2)* + 1/2 cyclo[CCCCHCH]* + SiH3Cl(g) + 1/2 N* → 1/4 Sc(Me-amd)Cp2(g) + 1/8 H2(g) + 1/4 N2(g) + HCl(g) + Si*", "steps": [{"step": "SiH3Cl(g) → SiH3Cl*", "rev-vdW-DF2": [-1.24, 0.0, 5.0, 5.0, 4.9], "r²SCAN+rVV10": [-1.3, 0.0, 5.0, 5.0, 4.9], "optB88-vdW": [-1.2, 0.0, 5.0, 5.0, 4.9], "RPBE": [-0.63, 0.0, 5.0, 5.0, 4.9]}, {"step": "SiH3Cl* → SiH3* + Cl*, with no saddle by assumption", "note": "Many starts of SiH3Cl* fell apart as they relaxed on the learned potential PET-MAD, so the simulation lets it split and rejoin with no saddle, beside any path that has one. DFT didn't test that."}, {"step": "SiH3* → SiH2* + H*", "rev-vdW-DF2": [-0.17, 0.23, 10.7, 10.9, 11.1], "r²SCAN+rVV10": [-0.18, 0.24, 10.5, 10.8, 11.0], "optB88-vdW": [-0.1, 0.31, 9.8, 10.2, 10.5], "RPBE": [-0.03, 0.41, 8.7, 9.3, 9.7], "bonds_at_the_saddle": "Si–H 1.97 Å", "log10_prefactor": 12.9}, {"step": "SiH2* → SiH* + H*", "rev-vdW-DF2": [-0.46, 0.2, 11.2, 11.6, 11.8], "r²SCAN+rVV10": [-0.52, 0.22, 11.0, 11.4, 11.7], "optB88-vdW": [-0.5, 0.22, 11.1, 11.5, 11.7], "RPBE": [-0.5, 0.22, 11.0, 11.4, 11.7], "bonds_at_the_saddle": "Si–H 2.05 Å", "log10_prefactor": 13.3}, {"step": "SiH* → Si* + H*", "rev-vdW-DF2": [-0.17, 0.4, 9.0, 9.7, 10.2], "r²SCAN+rVV10": [-0.24, 0.42, 8.8, 9.5, 10.1], "optB88-vdW": [-0.21, 0.41, 8.9, 9.6, 10.1], "RPBE": [-0.25, 0.41, 8.9, 9.6, 10.2], "bonds_at_the_saddle": "Si–H 2.40 Å", "log10_prefactor": 13.2}, {"step": "Sc(CH3NC(CH3)NCH2)* + H* → Sc(Me-amd)*", "times": "1/4", "rev-vdW-DF2": [-0.11, 0.89, 3.4, 5.0, 6.1], "r²SCAN+rVV10": [-0.11, 0.97, 2.6, 4.4, 5.6], "optB88-vdW": [-0.07, 0.94, 2.9, 4.6, 5.8], "RPBE": [-0.16, 0.94, 2.9, 4.6, 5.8], "bonds_at_the_saddle": "C–H 1.71 Å", "log10_prefactor": 12.9}, {"step": "cyclo[CCCCHCH]* + H* → cyclo[CCCHCHCH]*", "times": "1/2", "rev-vdW-DF2": [-0.27, 1.11, 0.7, 2.8, 4.3], "r²SCAN+rVV10": [-0.25, 1.17, 0.1, 2.3, 3.8], "optB88-vdW": [-0.2, 1.18, 0.0, 2.2, 3.7], "RPBE": [-0.27, 1.17, 0.2, 2.3, 3.9], "bonds_at_the_saddle": "C–H 1.66 Å", "log10_prefactor": 12.6}, {"step": "cyclo[CCCHCHCH]* + H* → cyclo[CCHCHCHCH]*", "times": "1/2", "rev-vdW-DF2": [-0.13, 1.08, 1.9, 3.9, 5.3], "r²SCAN+rVV10": [-0.09, 1.16, 1.1, 3.2, 4.7], "optB88-vdW": [-0.15, 1.11, 1.6, 3.7, 5.1], "RPBE": [-0.4, 1.15, 1.1, 3.2, 4.7], "bonds_at_the_saddle": "C–H 1.82 Å", "log10_prefactor": 13.4}, {"step": "cyclo[CCHCHCHCH]* + H* → (Cp)*", "times": "1/2", "rev-vdW-DF2": [-0.44, 1.13, 1.2, 3.3, 4.8], "r²SCAN+rVV10": [-0.42, 1.24, 0.0, 2.3, 3.9], "optB88-vdW": [-0.38, 1.25, 0.0, 2.3, 3.9], "RPBE": [-0.47, 1.26, -0.1, 2.2, 3.8], "bonds_at_the_saddle": "C–H 1.59 Å", "log10_prefactor": 13.2}, {"step": "Sc(Me-amd)* + (Cp)* → Sc(Me-amd)(Cp)*", "times": "1/4", "rev-vdW-DF2": [-1.22, 0.49, 7.9, 8.8, 9.4], "r²SCAN+rVV10": [-1.19, 0.51, 7.8, 8.6, 9.3], "optB88-vdW": [-1.2, 0.44, 8.5, 9.2, 9.8], "RPBE": [-1.04, 0.55, 7.3, 8.2, 8.9], "bonds_at_the_saddle": "Sc–C 3.18 Å", "log10_prefactor": 13.1}, {"step": "Sc(Me-amd)(Cp)* + (Cp)* → Sc(Me-amd)Cp2*", "times": "1/4", "rev-vdW-DF2": [0.71, 0.81, 2.7, 4.3, 5.3], "r²SCAN+rVV10": [0.68, 0.78, 3.1, 4.6, 5.6], "optB88-vdW": [0.67, 0.74, 3.5, 4.9, 5.8], "RPBE": [1.14, 1.14, -1.2, 1.0, 2.6], "bonds_at_the_saddle": "Sc–C 3.10 Å", "log10_prefactor": 11.4}, {"step": "Sc(Me-amd)Cp2* → Sc(Me-amd)Cp2(g)", "times": "1/4", "rev-vdW-DF2": [2.62, 2.62, -5.8, -0.9, 2.4], "r²SCAN+rVV10": [2.67, 2.67, -6.3, -1.4, 2.0], "optB88-vdW": [2.8, 2.8, -7.7, -2.6, 1.0], "RPBE": [-0.06, 0.0, 13.0, 13.1, 13.1], "log10_prefactor": 22.1}, {"step": "Cl* + H* → HCl(g)", "note": "No minimum was found for HCl*, whose pieces stand for it.", "rev-vdW-DF2": [2.94, 2.94, -15.9, -10.5, -6.7], "r²SCAN+rVV10": [3.12, 3.12, -17.9, -12.1, -8.1], "optB88-vdW": [3.08, 3.08, -17.5, -11.8, -7.8], "RPBE": [2.57, 2.57, -12.0, -7.2, -3.9], "log10_prefactor": 15.3}, {"step": "2 H* → H2*", "times": "1/8", "values": "as above"}, {"step": "H2* → H2(g)", "times": "1/8", "values": "as above"}, {"step": "2 N* → N2*", "times": "1/4", "note": "Its lowest proposed path had no saddle. Any further barrier is the height of a pose on that path over the lowest one.", "rev-vdW-DF2": [1.14, -0.7, 1.8, 3.6], "r²SCAN+rVV10": [1.19, 1.27, -0.4, 2.1, 3.8], "optB88-vdW": [1.19, 1.34, -1.2, 1.4, 3.2], "RPBE": [0.78, 1.22, 0.1, 2.5, 4.1], "log10_prefactor": 13.2}, {"step": "N2* → N2(g)", "times": "1/4", "rev-vdW-DF2": [0.76, 0.76, 8.2, 9.5, 10.4], "r²SCAN+rVV10": [0.73, 0.73, 8.6, 9.8, 10.7], "optB88-vdW": [0.82, 0.82, 7.6, 9.0, 10.0], "RPBE": [0.24, 0.24, 13.0, 13.1, 13.1], "log10_prefactor": 16.2}]}]}, "competing_reactions": {"fastest_steps_of_each_reactant_and_ligand": {"Sc(Me-amd)Cp2*": [{"step": "Sc(Me-amd)Cp2* → Sc(Me-amd)(Cp)* + (Cp)*", "values": "as above"}, {"step": "Sc(Me-amd)Cp2* → Sc(cyclo[CCHCHCHCH])(Me-amd)(Cp)* + H*", "rev-vdW-DF2": [-0.24, 0.94, 5.0, 6.5, 7.5], "r²SCAN+rVV10": [-0.31, 0.99, 4.4, 6.0, 7.2], "optB88-vdW": [-0.29, 0.95, 4.9, 6.4, 7.5], "RPBE": [-0.32, 0.95, 4.9, 6.4, 7.5], "bonds_at_the_saddle": "C–H 1.67 Å", "log10_prefactor": 14.7}, {"step": "Sc(Me-amd)Cp2* → ScCp2* + Me-amd*", "rev-vdW-DF2": [-0.17, 0.87, 4.5, 6.2, 7.3], "r²SCAN+rVV10": [-0.22, 0.84, 4.9, 6.5, 7.6], "optB88-vdW": [-0.09, 0.85, 4.7, 6.3, 7.5], "RPBE": [-0.82, 0.54, 8.1, 9.1, 9.8], "bonds_at_the_saddle": "Sc–N 2.65 Å", "log10_prefactor": 13.8}, {"step": "Sc(Me-amd)Cp2* → Sc(Me-amd)Cp2(g)", "values": "as above"}], "SiH3Cl*": [{"step": "SiH3Cl* → SiH3* + Cl*", "note": "Its lowest proposed path had no saddle. Any further barrier is the height of a pose on that path over the lowest one.", "rev-vdW-DF2": [-1.53, 0.0, 13.0, 13.1, 13.1], "r²SCAN+rVV10": [-1.62, 0.0, 13.0, 13.1, 13.1], "optB88-vdW": [-1.69, 0.0, 13.0, 13.1, 13.1], "RPBE": [-1.59, 0.0, 13.0, 13.1, 13.1], "log10_prefactor": 13.1}, {"step": "SiH3Cl* → SiH2Cl* + H*", "note": "Its top isn't a converged saddle, but is held where a learned potential's was.", "rev-vdW-DF2": [-0.59, 8.9, 9.6, 10.1], "r²SCAN+rVV10": [-0.54, 0.45, 8.4, 9.2, 9.7], "optB88-vdW": [-0.71, 0.4, 8.9, 9.5, 10.0], "RPBE": [-0.47, 0.49, 7.9, 8.8, 9.4], "log10_prefactor": 13.1}, {"step": "SiH3Cl* → SiH3Cl(g)", "rev-vdW-DF2": [1.24, 1.24, 2.7, 5.1, 6.7], "r²SCAN+rVV10": [1.3, 1.3, 2.1, 4.6, 6.3], "optB88-vdW": [1.2, 1.2, 3.2, 5.5, 7.0], "RPBE": [0.63, 0.63, 9.2, 10.4, 11.3], "log10_prefactor": 16.0}], "Me-amd*": [{"step": "Me-amd* → CH3NC(CH3)NCH2* + H*", "rev-vdW-DF2": [0.45, 1.42, -0.4, 1.9, 3.6], "r²SCAN+rVV10": [0.49, 1.54, -1.6, 0.9, 2.7], "optB88-vdW": [0.4, 1.45, -0.7, 1.7, 3.4], "RPBE": [0.57, 1.53, -1.6, 0.9, 2.7], "bonds_at_the_saddle": "C–H 1.84 Å", "log10_prefactor": 14.4}, {"step": "Me-amd* → CH3CNCH3* + CH3N*", "rev-vdW-DF2": [0.76, 1.65, -4.0, -1.2, 0.8], "r²SCAN+rVV10": [0.86, 1.8, -5.7, -2.6, -0.3], "optB88-vdW": [0.73, 1.56, -3.2, -0.5, 1.5], "RPBE": [0.98, 2.02, -8.0, -4.5, -2.0], "bonds_at_the_saddle": "N–C 2.12 Å", "log10_prefactor": 13.3}], "(Cp)*": [{"step": "(Cp)* → cyclo[CCHCHCHCH]* + H*", "rev-vdW-DF2": [0.44, 1.57, -2.5, 0.2, 2.0], "r²SCAN+rVV10": [0.42, 1.66, -3.5, -0.7, 1.3], "optB88-vdW": [0.38, 1.62, -3.1, -0.3, 1.6], "RPBE": [0.47, 1.72, -4.1, -1.2, 0.8], "bonds_at_the_saddle": "C–H 1.59 Å", "log10_prefactor": 13.9}]}, "the_precursor_alone": {"about": "One dose and purge of the precursor on the clean face at 400 °C, in rev-vdW-DF2's simulation.", "gases_given_off_less_taken_up_per_nm2": {"H2(g)": 3.6, "Sc(Me-amd)Cp2(g)": -0.86, "CpH(g)": 0.0084}, "left_on_each_nm2": {"cyclo[CCCCHCH]*": 1.3, "N*": 0.48, "Sc(Me-amd)(Cp)*": 0.41, "CHCC*": 0.27, "C*": 0.11}, "one_of_its_routes": "Sc(Me-amd)Cp2(g) → Sc(Me-amd)(Cp)* + cyclo[CCCCHCH]* + 3/2 H2(g)", "steps": [{"step": "Sc(Me-amd)Cp2(g) → Sc(Me-amd)Cp2*", "values": "as above"}, {"step": "Sc(Me-amd)Cp2* → Sc(Me-amd)(Cp)* + (Cp)*", "values": "as above"}, {"step": "(Cp)* → cyclo[CCHCHCHCH]* + H*", "values": "as above"}, {"step": "cyclo[CCHCHCHCH]* → cyclo[CCCHCHCH]* + H*", "rev-vdW-DF2": [0.13, 1.21, 2.5, 4.4, 5.8], "r²SCAN+rVV10": [0.09, 1.25, 2.1, 4.1, 5.5], "optB88-vdW": [0.15, 1.26, 2.0, 4.0, 5.4], "RPBE": [0.4, 1.56, -1.2, 1.3, 3.1], "bonds_at_the_saddle": "C–H 1.82 Å", "log10_prefactor": 15.0}, {"step": "cyclo[CCCHCHCH]* → cyclo[CCCCHCH]* + H*", "rev-vdW-DF2": [0.27, 1.38, -0.9, 1.5, 3.1], "r²SCAN+rVV10": [0.25, 1.43, -1.4, 1.0, 2.8], "optB88-vdW": [0.2, 1.38, -0.9, 1.5, 3.1], "RPBE": [0.27, 1.43, -1.4, 1.0, 2.7], "bonds_at_the_saddle": "C–H 1.66 Å", "log10_prefactor": 13.6}, {"step": "2 H* → H2*", "times": "3/2", "values": "as above"}, {"step": "H2* → H2(g)", "times": "3/2", "values": "as above"}]}, "by_thermodynamics": {"about": "Each reactant's most favourable overall reaction by itself or with the film, whatever its rate, among the calculated solids and this network's gases, by rev-vdW-DF2's free energy at 300 °C.", "Sc(Me-amd)Cp2": {"reaction": "21/2 ScSi(s) + Sc(Me-amd)Cp2(g) → 19/2 ScH2(s) + 2 ScN(s) + 21/2 SiC(s) + 7/2 C(s)", "agreement": "The functionals agree on the sign at 300 °C, where they differ by up to 9.52 eV, or 87% of its mean size."}, "SiH3Cl": {"reaction": "1/3 ScSi(s) + SiH3Cl(g) → 1/3 ScCl3(s) + 4/3 Si(s) + 3/2 H2(g)"}}, "decomposition_in_the_gas": {"method": "Single points in Gaussian bases in our DFT code, on PBE0-D3(BJ) structures, for the single steps that a search with the learned potential OrbMol-v2 found likeliest. Saddles have transition-state theory's rates, and bonds that break without one a ceiling, from rejoining at every collision. The rates are for 10 Pa of the vapour in 100 Pa of N2, and are forward ones alone, so less is lost where the products rejoin. Surfaces, chains and routes of several steps aren't counted, and can be far faster. Against 5 measured rates of silanes' and aluminium alkyls' eliminations at high pressure, the rates were off by a mean factor of 18.1 in ωB97M-V, 19.8 in PBE0-D3(BJ) and 86.0 in r²SCAN-D4. As free-energy barriers, in ωB97M-V, 8 differences between them of over 0.2 eV (0.68 on average) were 29% off, and 100% had the right sign. So ωB97M-V missed our pass mark (tenfold, with differences under 50% off and 85% right in sign). No transition metal's rate was checked, nor the slowing at low pressure. These rates aren't in the simulation.", "Sc(Me-amd)Cp2": {"fastest_at_400_°C": "Sc(Me-amd)Cp2 → Sc(CH3)Cp2 + CH3NCNCH3", "doubts": ["The total lacks Sc(Me-amd)Cp2 → ScHCp2 + CH3NC(CH3)NCH2, which has no rate but may be faster."], "log10 of a ceiling on the calculated channels' forward rate per second at 200, 300 and 400 °C": {"ωB97M-V": [-14.4, -9.5, -6.1], "PBE0-D3(BJ)": [-13.9, -8.6, -5.5], "r²SCAN-D4": [-12.3, -7.7, -4.3], "ωB97M(2)": [-14.4, -9.6, -6.1], "CCSD(T)": [-14.2, -9.4, -6.0]}}, "SiH3Cl": {"fastest_at_400_°C": "SiH3Cl → SiHCl + H2", "log10 of the calculated channels' forward rate per second at 200, 300 and 400 °C": {"ωB97M-V": [-16.1, -11.2, -7.7], "PBE0-D3(BJ)": [-14.9, -10.2, -6.9], "r²SCAN-D4": [-14.4, -9.8, -6.6], "ωB97M(2)": [-17.2, -12.1, -8.5], "CCSD(T)": [-16.5, -11.5, -8.0]}}}}, "simulated_growth": {"about": "Simulated every 25 °C. Growth is the metal's atoms a nm² in the last cycle, and counts from 0.15. It's unlimited, as in chemical vapour deposition, if it's over 30 or if a dose of the precursor by itself still deposits over a quarter as much after 200 to 1,900 s of it, on the shared steps, which lack any traps or routes that this cycle's add. That deposit may then still be changing, by tenfold or more. What one reactant deposits otherwise is named at about that share, and etching is a net loss of the metal. Such rates assume an endless supply of gas. Self-limited growth needn't be saturated, since the cycle may clear the residues that stop a reactant by itself. A window is where growth is self-limited, the metal's share of the deposit is within 9 at.% of the film's, the precursor doesn't go on depositing with its residues, and no foreign solid is named. One is named only if it's favoured at the end of every dose (in unlimited growth, of the precursor's), among the elements and the incomplete set of compounds, nearly all binary, that were calculated. The face also has to hold over one atom a nm² of each of its foreign elements, even if only in whole ligands, so a solid may be favoured within a window too. Of several, the one that gains most for each of its atoms is named, though another may be more stable. All four functionals put every checked deposition from a halide, a carbonyl or RuO4 too far uphill, by about half of its enthalpy's mean size, so a lack of growth, or etching, may be false even where they agree.", "doubt": "As the precursor lands, a ligand already lets go of much of its hold on the metal, so its binding includes that, and its first barriers aren't those of the whole molecule. Whether a search finds such a form is partly chance, and can make similar precursors' binding differ by over 2 eV. The precursor's carbon has no sink in the model's main runs, so any that stays shuts the face, and limits the growth by assumption. A lack of deposition by the precursor alone, or a window's upper end, is therefore no sign that it's stable. In the other limit, if its carbon can also become graphite with no barrier, which may be too easy, the precursor alone first goes on depositing at 450 °C in rev-vdW-DF2. Only bare C atoms and chains become graphite, so any other fragments can jam the face, and delay that by over 100 K.", "rev-vdW-DF2": {"outcomes": {"50 to 650 °C": "no growth of ScSi, with solid SiC favoured"}, "°C": [100, 150, 200, 250, 300, 350, 400], "Sc in a cycle": [0, 0, 0, 0, 0.005, 0, 0], "Si in a cycle": [0, 0, 0, 0, 0.005, 0, 0], "Sc from the precursor alone, with no sink for its carbon": [0, 0, 0, 0, 0, 0.026, 0], "Sc from the precursor alone, if its residues can form solids, and its carbon graphite, with no barrier": [0, 0, 0, 0, 0, 0.021, 0.049], "C left in broken ligands by its first dose": [0, 0.0077, 0.18, 2.8, 5.8, 6.4, 8.1], "at_400_°C_where_the_cycles_give_no_growth": {"left_on_each_nm2": {"Si*": 19, "cyclo[CCCCHCH]*": 2.6, "N*": 1.6, "C2*": 0.59}, "most_limiting_step": "The face is still slowly filling with C, of which the doses remove less than they bring."}}, "r²SCAN+rVV10": {"outcomes": {"50 °C": "no growth of ScSi", "75 to 650 °C": "no growth of ScSi, with solid SiC favoured"}, "°C": [100, 150, 200, 250, 300, 350, 400], "Sc in a cycle": [0, 0, 0, 0, 0, 0, 0], "Si in a cycle": [0, 0, 0, 0, 0, 0, 0], "Sc from the precursor alone, with no sink for its carbon": [0, 0, 0, 0, 0, 0, 0.0099], "Sc from the precursor alone, if its residues can form solids, and its carbon graphite, with no barrier": [0, 0, 0, 0, 0, 0, 0.014], "C left in broken ligands by its first dose": [0, 0, 0.07, 0.87, 5.6, 7.5, 11], "at_400_°C_where_the_cycles_give_no_growth": {"left_on_each_nm2": {"Si*": 18, "cyclo[CCCCHCH]*": 2.3, "N*": 2.1, "CHCC*": 0.26}, "most_limiting_step": "None was confirmed. Making Sc(cyclo[CCHCHCHCH])(Cp)* → Sc(Cp)* + cyclo[CCHCHCHCH]* ten times faster both ways raises the growth a few cycles later from 0.0009 to 0.003, the most of 23 tried that pile up no residue, but that gain fades. Over the last 20 of 200 more cycles the mean growth is 0.00011 with that haste, and 0.00044 without. No other step was followed so long."}}, "optB88-vdW": {"outcomes": {"50 to 650 °C": "no growth of ScSi, with solid SiC favoured"}, "°C": [100, 150, 200, 250, 300, 350, 400], "Sc in a cycle": [0, 0, 0, 0, 0, 0, 0], "Si in a cycle": [0, 0, 0, 0, 0, 0, 0], "Sc from the precursor alone, with no sink for its carbon": [0, 0, 0, 0, 0, 0.026, 0], "Sc from the precursor alone, if its residues can form solids, and its carbon graphite, with no barrier": [0, 0, 0, 0, 0, 0.029, 0.0052], "C left in broken ligands by its first dose": [0, 0.015, 0.2, 1.9, 6.1, 6.8, 8.9], "at_400_°C_where_the_cycles_give_no_growth": {"left_on_each_nm2": {"Si*": 18, "cyclo[CCCCHCH]*": 2.0, "N*": 1.9, "C2*": 1.3}, "most_limiting_step": "(Cp)* → cyclo[CCHCHCHCH]* + H*, in the dose and purge of Sc(Me-amd)Cp2. Its barrier on the bare face is 1.62 eV. Made ten times faster both ways, it raises the growth a few cycles later from 1.8e-06 to 5.5e-06, the most of 44 tried that pile up no residue. Over the last 20 of 200 more cycles the mean growth is 3.8e-06 with that haste, and 1.3e-06 without."}}, "RPBE": {"outcomes": {"50 to 650 °C": "no growth of ScSi"}, "°C": [100, 150, 200, 250, 300, 350, 400], "Sc in a cycle": [0, 0, 0, 0, 0, 0, 0], "Si in a cycle": [0, 0, 0, 0, 0, 0, 0], "Sc from the precursor alone, with no sink for its carbon": [0, 0, 0, 0, 0, 0, 0], "Sc from the precursor alone, if its residues can form solids, and its carbon graphite, with no barrier": [0, 0, 0, 0, 0, 0, 0], "C left in broken ligands by its first dose": [0, 0, 0, 0, 0, 0, 0], "at_400_°C_where_the_cycles_give_no_growth": {"left_on_each_nm2": {"Si*": 16}, "most_limiting_step": "Sc(Me-amd)Cp2* → Sc(Me-amd)(Cp)* + (Cp)*, in the dose and purge of Sc(Me-amd)Cp2. Its barrier on the bare face is 0.00 eV. Made ten times faster both ways, it raises the growth a few cycles later from 2.9e-05 to 5.3e-05, the most of 39 tried that pile up no residue. Over the last 20 of 200 more cycles the mean growth is 5e-05 with that haste, and 2.8e-05 without."}}, "rev-vdW-DF2, if every adsorbate crowds every other": {"50 to 150 °C": "no growth of ScSi, with solid ScCl3 favoured", "175 to 250 °C": "no growth of ScSi", "275 to 450 °C": "no growth of ScSi, with solid SiC favoured", "475 to 650 °C": "no growth of ScSi"}, "rev-vdW-DF2, if a metal atom can join or leave the film with one halogen, as at a kink": {"50 to 650 °C": "no growth of ScSi, with solid SiC favoured"}}, "one_simulated_cycle": {"about": "Cycle 100 of rev-vdW-DF2's simulation at 400 °C, on each nm². Only the largest amounts are given.", "doses": [{"dose": "Sc(Me-amd)Cp2", "gases_given_off_less_taken_up": {}, "left_after_its_purge": {"Si*": 19, "cyclo[CCCCHCH]*": 2.6, "N*": 1.6, "C2*": 0.59, "CHCC*": 0.31}, "change_in_solids": {}}, {"dose": "SiH3Cl", "gases_given_off_less_taken_up": {}, "left_after_its_purge": {"Si*": 19, "cyclo[CCCCHCH]*": 2.6, "N*": 1.6, "C2*": 0.59, "CHCC*": 0.31}, "change_in_solids": {}}]}, "simulated_window_up_to_400_°C": {"rev-vdW-DF2": "none", "r²SCAN+rVV10": "none", "optB88-vdW": "none", "RPBE": "none", "agreement": "No functional has one.", "rev-vdW-DF2, if every adsorbate crowds every other": "none", "rev-vdW-DF2, if a metal atom can join or leave the film with one halogen, as at a kink": "none"}}